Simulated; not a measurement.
{"formula": "Nb4WSe10", "space_group": "R3m", "property": "band gap", "method": {"name": "HSE06, without phonons or spin–orbit coupling", "program": "dft", "known_error": "In our tests HSE06 left no gap in two magnets that are measured to have one of about 1 eV or more."}, "notes": ["The calculation keeps the crystal's symmetry, so it could miss a gap that needs orbitals or charges to order, or atoms to pair.", "Spin–orbit coupling, which is left out, can open a gap in a partly filled 4d or 5d shell.", "An atomic sphere holds only a third to three quarters of a 4d or 5d ion's spin.", "The remaining notes are on the crystal's structure and ground state.", "r²SCAN+rVV10 can give a metal moments that are too large, or that the real one lacks, and can choose the wrong order."], "caution": "Some of these results are doubtful; see the notes after them.", "structure": {"cell": {"a": 3.437, "c": 97.058}, "sites": [["Nb", "3a", 0, 0, 0], ["Nb", "3a", 0, 0, 0.2006], ["Nb", "3a", 0, 0, 0.4002], ["Nb", "3a", 0, 0, 0.8004], ["W", "3a", 0, 0, 0.6004], ["Se", "3a", 0, 0, 0.0496], ["Se", "3a", 0, 0, 0.0842], ["Se", "3a", 0, 0, 0.2504], ["Se", "3a", 0, 0, 0.2837], ["Se", "3a", 0, 0, 0.4498], ["Se", "3a", 0, 0, 0.4844], ["Se", "3a", 0, 0, 0.6494], ["Se", "3a", 0, 0, 0.684], ["Se", "3a", 0, 0, 0.85], ["Se", "3a", 0, 0, 0.8846]], "relaxed_in": "r²SCAN+rVV10", "starting_structure": "a calculated one, made by putting other elements into a structure from the Materials Project or the Crystallography Open Database and relaxing it with the learned potential PET-OMat"}, "values": {"band_gap_eV": 0.0, "sizes_of_the_largest_moments_within_atomic_spheres_μB": {"Nb": 0.6}}, "ground_state": {"method": "r²SCAN+rVV10", "program": "dft", "energy_above_hull_meV_per_atom": 13, "band_gap_eV": 0.0, "band_gap_with_spin_orbit_eV": 0.0, "magnetic_order": "ferromagnetic", "kind_of_order_is_decided_in_this_method": false}, "notes_on_the_results": {"notes": ["It isn't counted as a half-metal in HSE06: the minority spin has a gap of 0.06 eV, but the Fermi level lies at or beyond its upper edge.", "HSE06's run for the gap ends with other moments than the ground state's: the net moment per formula unit goes from 3.52 to 3.91 μB.", "The remaining notes are on the crystal's structure and ground state.", "The crystal's relaxation moved far from the starting structure.", "The magnetic order is undecided, since the lowest states are too close to rank with confidence."]}, "run_times": {"this_property": ["HSE06 single point with band energies (15 atoms, 64 k-points, bands at 6 k-points, spin-polarised): 6.8 min on 16 vCPUs (AMD EPYC).", "HSE06 single point with band energies (15 atoms, 64 k-points, bands at 6 k-points, spin-polarised): 4.2 min on 32 vCPUs (AMD EPYC).", "PBEsol+U single point, 4 runs (15 atoms, 25 k-points, spin-polarised): 10 to 42 s each on 4 vCPUs, summing to 1.7 min.", "PBEsol+U search for the lowest filling of the orbitals (15 atoms, 25 k-points, spin-polarised, light settings): 2.2 min on 4 vCPUs (Intel Xeon 6975P-C).", "Together these used 4.3 vCPU-hours."]}}